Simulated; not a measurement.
{"formula": "K3NiOs2O9", "space_group": "P-3m1", "property": "relaxed structure and formation energy", "method": {"name": "r²SCAN+U (U = 2.4 eV on Ni)", "program": "dft", "known_error": "On oxides and halides with a U in our tests, it missed measured formation enthalpies by 0.03 eV per atom and volumes by 1% on average. Its competing phases and elements may have used any of our builds. Put on one zero, their energies agreed within 0.13 meV per atom in nine of ten, but about one magnetic run in fifty ended in another state."}, "notes": ["A learned potential took the relaxation's first steps, and DFT finished it. No distortion of lower symmetry was looked for, except any that an order of spins or orbitals brings, so the crystal may be unstable against one.", "The values with spin–orbit coupling rest on a further run, with no atom moved and the spins started along c. All the others leave it out.", "The hull is built from a list of measured and predicted phases of these elements, in the same method. Most of those were relaxed by a learned potential and then loosely by DFT, which in a few left the potential's cell as it was.", "The energies of the metals with a U, and of O₂, F₂ and Cl₂, each have a shift that is fitted to measured formation enthalpies.", "The states at the Fermi level are averaged over about 0.1 eV.", "A label such as K1 counts that element's sites, in the structure's order.", "The formation energy is relative to bcc K, Ni's fitted energy, hcp Os and O₂'s fitted energy.", "Our list of phases has no other structure of this formula, so none was compared.", "A non-collinear magnetic order, of which none was calculated, may be lower.", "The magnetic orders were compared without spin–orbit coupling, which is strong on Os, and can change which is lowest.", "r²SCAN+U can choose the wrong magnetic order, or give one to a crystal that really has none."], "caution": "Some of these results are doubtful; see the notes after them.", "structure": {"cell": {"a": 5.516, "c": 6.821}, "sites": [["K", "1a", 0, 0, 0], ["K", "2d", "1/3", "2/3", 0.3412], ["Ni", "1b", 0, 0, 0.5], ["Os", "2d", "1/3", "2/3", 0.8312], ["O", "3e", 0.5, 0, 0], ["O", "6i", 0.1734, 0.8266, 0.6814]], "relaxed_in": "r²SCAN+U (U = 2.4 eV on Ni)", "before_relaxation": {"source": "a calculated one from the Alexandria database", "space_group": "P-3m1", "cell": {"a": 5.59, "c": 6.918}, "sites": [["K", "1a", 0, 0, 0], ["K", "2d", "1/3", "2/3", 0.3415], ["Ni", "1b", 0, 0, 0.5], ["Os", "2d", "1/3", "2/3", 0.8324], ["O", "3e", 0.5, 0, 0], ["O", "6i", 0.1734, 0.8266, 0.6821]]}}, "values": {"formation_energy_eV_per_atom": -1.5, "energy_above_hull_meV_per_atom": 39, "band_gap_eV": 0.0, "states_at_fermi_level_per_eV_per_atom": 0.17, "unenhanced_sommerfeld_coefficient_mJ_per_K2_per_mol_of_atoms": 0.41, "density_g_per_cm3": 6.47, "volume_Å3_per_atom": 11.98, "magnetic_order": "antiferromagnetic", "kind_of_order_is_decided_in_this_method": true, "net_moment_μB_per_formula_unit": 0.0, "formation_energy_with_spin_orbit_eV_per_atom": -1.505, "band_gap_with_spin_orbit_eV": 0.0, "states_at_fermi_level_with_spin_orbit_per_eV_per_atom": 0.3, "dimensions_of_bonding": 3, "is_polar": false, "nearest_neighbours_Å": {"Os–O": 1.84, "Ni–O": 2.07, "K–O": 2.73}, "neighbours": {"K1": "12 O (6 at 2.73 and 6 at 2.76 Å) [KO₁₂ cuboctahedron]", "K2": "12 O (6 at 2.76, 3 at 2.78 and 3 at 2.82 Å) [KO₁₂ cuboctahedron]", "Ni": "6 O at 2.07 Å [NiO₆ octahedron]", "Os": "6 O (3 at 1.84 and 3 at 1.96 Å) [OsO₆ octahedron]", "O1": "2 Os at 1.96 Å (180° apart) and 4 K (2 at 2.76 and 2 at 2.82 Å)", "O2": "1 Os at 1.84 Å, 1 Ni at 2.07 Å (Os–O–Ni 177°) and 4 K (1 at 2.73, 2 at 2.76 and 1 at 2.78 Å)"}, "shortest_distances_of_other_pairs_Å": {"K–Os": 3.34, "K–Ni": 3.36, "K–K": 3.85, "Ni–Os": 3.9, "Os–Os": 3.93}, "lowest_mixture_of_other_formulas": [{"formula": "K2OsO4", "space_group": "Amm2", "share_of_atoms": 0.467, "formation_energy_eV_per_atom": -1.658, "structure_is_from": "our own calculations"}, {"formula": "KOsO4", "space_group": "I4_1/a", "share_of_atoms": 0.4, "formation_energy_eV_per_atom": -1.503, "structure_is_by_analogy": true}, {"formula": "NiO", "space_group": "Fm-3m", "share_of_atoms": 0.133, "formation_energy_eV_per_atom": -1.234, "structure_is_from": "the Materials Project"}], "energy_above_that_mixture_meV_per_atom": 39}, "notes_on_the_results": {"notes": ["Through its 6 O, Ni shares corners with 6 Os. Through its 6 O, Os shares corners with 3 Ni and 3 Os (Os–O–Os 180°). That count leaves out K.", "Occupations of the d shells' natural orbitals, out of 1 for each spin, with U = 2.4 eV on Ni: Ni, majority 1.00 × 3, 0.99 × 2 and minority 0.99 × 3, 0.12 × 2.", "The electrons with a U may settle in several states, and this is the lowest that a search found in this cell.", "The crystal comes out as a metal with its U, which suits insulators: a U favours moments, and an order of charges or orbitals that would open a gap can be missed."]}, "run_times": {"relaxation_and_ground_state": ["The learned potential PET-OMat, first guess at the structure, which DFT may not use (15 atoms): 6 s on 4 vCPUs (Intel Xeon).", "r²SCAN+U single point, 9 runs: from 12 s (15 atoms, 144 k-points, light settings) to 36 s (15 atoms, 144 k-points, spin-polarised, light settings) on 4 vCPUs (Intel Xeon), summing to 3.2 min.", "r²SCAN+U single point, 15 runs (spin-polarised): from 8 s (15 atoms, 135 k-points, light settings) to 1.9 min (30 atoms, 400 k-points) on 16 vCPUs, summing to 5.4 min.", "r²SCAN+U search for the lowest filling of the orbitals, 2 runs (spin-polarised, light settings): 30 s (30 atoms, 8 k-points) and 78 s (15 atoms, 18 k-points) on 4 vCPUs (Intel Xeon).", "r²SCAN+U relaxation, 2 runs (spin-polarised): 26 s (30 atoms, 120 k-points, 4 steps) and 27 s (15 atoms, 288 k-points, 5 steps) on 16 vCPUs.", "r²SCAN+U single point with band energies (30 atoms, 400 k-points, bands at 198 k-points, spin-polarised): 2.3 min on 16 vCPUs (Intel Xeon).", "r²SCAN+U single point with density of states (30 atoms, 64 k-points, 512-point k-mesh for the density of states, spin-polarised): 24 s on 16 vCPUs (AMD EPYC).", "r²SCAN+U+SOC single point with density of states (30 atoms, 64 k-points, 512-point k-mesh for the density of states): 2.0 min on 16 vCPUs (AMD EPYC).", "Together these used 3.3 vCPU-hours."]}}